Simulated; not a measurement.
{"formula": "Ti5NbBi2", "space_group": "P-4m2", "property": "surface energy and work function", "of": {"face": "(1 0 0)", "terminations": ["Ti, with TiNbBi at 1.32 Å beneath it as cut", "Ti2Bi, with Ti at 1.34 Å beneath it as cut"]}, "method": {"name": "r²SCAN on a slab", "program": "dft", "known_error": "In our r²SCAN tests on four faces of Fe and Ni, work functions were 0.25 to 1.0 eV too low, and Fe's mean surface energy matched measurement; other magnets' are untested."}, "notes": ["The slab was started in the crystal's magnetic order, and no other was tried at the face.", "The surface stress is rough: in our test on one face of a metal, it went from 0.8 to 1.9 N/m with the mesh and the thickness.", "The moments are sizes, for each element's outermost atoms, however deep those lie. Each is within a sphere whose radius is about 0.4 of its atom's shortest bond, so a change in that bond at the face changes the value by that alone.", "The cut breaks 24.7 Ti–Ti (2.69 to 3.39 Å), 17.7 Ti–Bi (2.94 to 2.98 Å), 7.1 Ti–Nb (3.22 Å) and 3.5 Nb–Bi (3.01 Å) bonds per nm², for the two new faces together.", "The slab's two sides differ, so its energy and stress are their means, and any pair of numbers is in the order of the terminations.", "The slab is bare and stoichiometric. A learned potential (PET-OMat) chose its cut and starting positions, from which r²SCAN relaxed it, with its middle held. A reconstruction may have been missed, and no other thickness was tried.", "The values leave out spin–orbit coupling.", "The remaining notes are on the crystal's structure and ground state.", "r²SCAN can give a metal moments that are too large, or that the real one lacks, and can choose the wrong order."], "structure": {"cell": {"a": 5.321, "c": 5.318}, "sites": [["Ti", "1a", 0, 0, 0], ["Ti", "4k", 0.2473, 0.5, 0.2643], ["Nb", "1d", 0, 0, 0.5], ["Bi", "2g", 0, 0.5, 0.7628]], "relaxed_in": "r²SCAN", "starting_structure": "a guess, made by putting other elements into another crystal's structure, and relaxing or resizing it with learned potentials", "slab": {"atoms": 16, "thickness_A": 10.6, "surface_cell": {"a": 5.32, "b": 5.32, "gamma": 90.0}}}, "values": {"mean_surface_energy_J_per_m2": 1.52, "work_function_eV": [3.27, 3.71], "mean_tensile_surface_stress_averaged_over_directions_N_per_m": 1.3, "outer_atoms_move_out_from_slab_middle_A": [{"Ti": -0.11}, {"Ti": -0.22, "Bi": 0.21}], "moment_within_spheres_of_topmost_atoms_μB": [{"Ti": 1.24}, {"Ti": 0.71}], "their_moment_within_spheres_in_the_crystal_μB": [{"Ti": 0.68}, {"Ti": 0.68}]}, "ground_state": {"method": "r²SCAN", "program": "dft", "energy_above_hull_meV_per_atom": 26, "magnetic_order": "ferromagnetic"}, "notes_on_the_results": {"notes": ["Another cut of this face gives 1.5 J/m², as the mean of its two sides."]}, "run_times": {"this_property": ["The learned potential PET-OMat, first guess at the structure, which DFT may not use (8 atoms): 9 s on 4 vCPUs (AMD EPYC).", "The learned potential PET-OMat, screening and relaxations of candidate slabs, 3 runs (at most 96 atoms): from 35 s (1 face) to 2.6 min (12 faces) on 16 vCPUs, summing to 3.8 min.", "r²SCAN relaxation in a fixed cell, 6 runs (spin-polarised, cell with vacuum): from 71 s (16 atoms, 49 k-points, 7 steps) to 4.2 min (32 atoms, 25 k-points, 7 steps) on 16 vCPUs (Intel Xeon), summing to 17 min.", "r²SCAN single point, 11 runs (spin-polarised): from 33 s (8 atoms, 1,573 k-points) to 8.6 min (32 atoms, 64 k-points, cell with vacuum) on 16 vCPUs (Intel Xeon), summing to 35 min.", "Together these used 15 vCPU-hours.", "These runs were for 6 cuts of its faces together."]}}